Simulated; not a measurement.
{"reaction": "HfCp2F2 → HfCp2F + F", "what": "Loss of F from bis(cyclopentadienyl)difluorohafnium as a radical, in the gas", "ligands": {"Cp": "cyclopentadienyl"}, "about": "Each species is calculated as one uncharged molecule in vacuum, in its lowest form found, whatever its form in a real solid, liquid or vapour. Molecules are chosen to fill series, and some have never been made.", "series": ["Loss of F from MCp2F2 as a radical, in the gas", "Loss of X from HfCp2X2 as a radical, in the gas", "Loss of F from HfF2Z2 as a radical, in the gas", "Loss of F from HfFₙCp₄₋ₙ as a radical, in the gas"], "method": {"program": "The DFT code, in Gaussian basis sets, with all electrons and scalar relativity (X2C).", "structures": "Shapes, conformers and spins were searched with the learned potential OrbMol-v2. The lowest few of each spin were then relaxed in PBE0-D3(BJ), which also gave the harmonic vibrations. That used x2c-TZVPPall on C and H, and the energies' basis on other atoms.", "energies": "Single points on those structures, each with a search for lower electronic states, in x2c-TZVPPall (quadruple zeta from K on) with added diffuse functions, and with no counterpoise correction. Open shells are unrestricted, and so is a singlet where that lowers it. Each species has the spin that is lowest in ωB97M-V, which is the main method. ωB97M(2) is a double hybrid. Its second-order term can fail badly for a partly filled d shell, above all in the first row.", "CCSD(T)": "On restricted Hartree–Fock orbitals, in x2c-TZVPPall, plus MP2's change on going to x2c-QZVPPall with added diffuse functions. Hf to Hg instead have cc-pwCVTZ-PP and cc-pwCVQZ-PP, with core potentials. The valence is correlated, with any shells just under it, and the rest is frozen. It isn't extrapolated to a complete basis.", "thermal_terms": "An ideal gas at 1 bar, of rigid rotors with PBE0-D3(BJ)'s unscaled harmonic vibrations. The entropy of modes under about 100 cm⁻¹ is damped by Grimme's formula. Only one conformer counts, so entropies and free energies of floppy molecules are rough. All the methods share these terms, and the spin–orbit shift.", "charges_and_bond_orders": "Intrinsic charges and spin populations come from the DFT code's own form of intrinsic atomic orbitals, and bond orders are Wiberg–Mayer indices in similar orbitals.", "spin_orbit_coupling": "Its shift is that of self-consistent two-component PBE0, in a triple-zeta basis with spin–orbit core potentials on heavy atoms. A light degenerate radical has its first-order lowering instead, and a free F, Cl or Br atom has its hydride's shift plus that lowering (an atom's from the DFT code's built-in PBE atom)."}, "check_against_measurements": "This reaction counts as unchecked, as the check had too few cases like it. On 30 measured transition metals' bond enthalpies (nearly all to F, Cl or methyl, and none of them to Zr or Hf), ωB97M-V is off by a mean of 18 kJ/mol (4.8%), and passes the marks that were set beforehand.", "check_of_the_search": "Of 139 random reactions that were searched again, with 2.5 times the effort and other random starts, 0 of 263 species and 2 of 32 saddles came out over 4 kJ/mol lower. The largest fall in a barrier was 41 kJ/mol (13%). The reaction enthalpies moved by a mean of 0.1 kJ/mol (0.04%). That leaves out 1 whose repeat hadn't ended.", "products_less_reactants": {"enthalpy_at_298_K_kJ_per_mol": {"ωB97M-V": 606.1, "PBE0-D3(BJ)": 586.8, "r²SCAN-D4": 603.7, "ωB97M(2)": 601.9, "CCSD(T)": 609.9}, "agreement": "The 5 values agree on its sign. They span 23 kJ/mol, or 4% of ωB97M-V's.", "its_parts_kJ_per_mol": {"ωB97M-V electronic energy": 612.8, "spin–orbit shift": -1.8, "PBE0-D3(BJ) zero-point energy": -8.2, "heating to 298 K": 3.3}, "PBE0-D3(BJ)_entropy_at_298_K_J_per_mol_K": 144, "ωB97M-V_Gibbs_energy_at_1_bar_kJ_per_mol": {"298 K": 563, "500 K": 534, "700 K": 506}, "D3(BJ)_dispersion's_part_of_PBE0's_value_kJ_per_mol": 5.2}, "the_broken_bond_in_PBE0-D3(BJ)": {"ligand": "F", "distances_Å": {"Hf–F": 1.93}, "bond_order": 0.78, "relaxed_force_constant_N_per_m": 340, "ligand's_intrinsic_charge_e": -0.51, "ligand's_Bader_charge_e": -0.74, "electronic_energy_to_part_the_unrelaxed_fragments_kJ_per_mol": 633, "their_relaxation_afterwards_kJ_per_mol": {"the rest": -40, "the ligand": 0}}, "ceilings_on_the_rate": {"method": "A rough ceiling, as no path was searched: the equilibrium constant, times the rate at which the two products would rejoin if every collision of hard spheres 5 Å across did so, and at most kT/h. A barrier to rejoining, a change of spin or the need to line up makes the real rate lower, perhaps by powers of ten. It's the forward rate alone, in the high-pressure limit, so a small molecule at a reactor's pressure can be far slower, and a surface far faster. The rates aren't checked against measurements, and an error of 10 kJ/mol changes one 8-fold at 300 °C. The methods share their entropies, whose error can be tenfold too, and isn't in the spread.", "200 °C": {"log10_of_the_rate_per_s": {"ωB97M-V": -49.4, "PBE0-D3(BJ)": -47.3, "r²SCAN-D4": -49.2, "ωB97M(2)": -49.0, "CCSD(T)": -49.9}, "spread_across_methods_in_powers_of_ten": 2.6, "in_ωB97M-V": {"set_by": "the products' parting", "ΔH_kJ_per_mol": 607, "log10_of_the_prefactor_of_exp(−ΔH/RT)_per_s": 17.5}}, "300 °C": {"log10_of_the_rate_per_s": {"ωB97M-V": -37.8, "PBE0-D3(BJ)": -36.1, "r²SCAN-D4": -37.6, "ωB97M(2)": -37.4, "CCSD(T)": -38.2}, "spread_across_methods_in_powers_of_ten": 2.1, "in_ωB97M-V": {"set_by": "the products' parting", "ΔH_kJ_per_mol": 607, "log10_of_the_prefactor_of_exp(−ΔH/RT)_per_s": 17.5}}, "400 °C": {"log10_of_the_rate_per_s": {"ωB97M-V": -29.6, "PBE0-D3(BJ)": -28.2, "r²SCAN-D4": -29.5, "ωB97M(2)": -29.3, "CCSD(T)": -29.9}, "spread_across_methods_in_powers_of_ten": 1.8, "in_ωB97M-V": {"set_by": "the products' parting", "ΔH_kJ_per_mol": 607, "log10_of_the_prefactor_of_exp(−ΔH/RT)_per_s": 17.4}}}, "species": [{"species": "HfCp2F2", "name": "bis(cyclopentadienyl)difluorohafnium", "formula": "C10H10F2Hf", "spin": "singlet", "starts_relaxed": {"by the learned potential": 32, "by DFT, until clearly higher": 1}, "in_PBE0-D3(BJ)": {"bonds_to_the_centre": [{"ligand": "Cp", "count": 2, "binds": "by 5 of its 5 possible donor atoms", "distances_Å": {"Hf–C": [2.505, 2.513, 2.518, 2.521, 2.527]}, "sum_of_those_bonds'_orders": 1.18, "ligand's_intrinsic_charge_e": -0.29}, {"ligand": "F", "count": 2, "distances_Å": {"Hf–F": 1.93}, "bond_order": 0.78, "relaxed_force_constant_N_per_m": 340, "ligand's_intrinsic_charge_e": -0.51}], "angles_degrees": {"Cp–Hf–Cp": [130], "Cp–Hf–F": [106], "F–Hf–F": [100]}, "centre's_charge_e": {"intrinsic": 1.6, "Bader": 2.48}, "dipole_moment_D": 3.16, "highest_filled_level_eV": -6.93, "orbital_gap_eV": 6.31, "zero_point_energy_kJ_per_mol": 454.9, "entropy_at_298_K_J_per_mol_K": 461, "strongest_harmonic_infrared_bands_[cm⁻¹,km/mol]": [[573, 80], [595, 95], [825, 287], [831, 51], [1044, 57]], "atoms_Å": "Hf 0.000 0.000 0.000; C 1.302 -0.938 -1.934; C 2.239 -0.283 -1.117; C 2.318 -0.985 0.108; C 1.437 -2.078 0.040; C 0.790 -2.045 -1.212; H 1.020 -0.650 -2.935; H 2.778 0.619 -1.362; H 2.918 -0.704 0.959; H 1.234 -2.777 0.836; H 0.052 -2.749 -1.565; C -2.448 -0.161 -0.570; C -2.275 1.076 0.092; C -1.491 1.904 -0.730; C -1.150 1.178 -1.889; C -1.758 -0.099 -1.794; H -2.981 -1.014 -0.182; H -2.649 1.324 1.074; H -1.146 2.896 -0.483; H -0.552 1.539 -2.711; H -1.702 -0.884 -2.531; F -0.612 -0.888 1.601; F 0.885 1.529 0.777"}}, {"species": "HfCp2F", "name": "bis(cyclopentadienyl)fluorohafnium", "formula": "C10H10FHf", "spin": "doublet", "⟨S²⟩_in_ωB97M-V": 0.752, "starts_relaxed": {"by the learned potential": 32, "by DFT, until clearly higher": 1}, "in_PBE0-D3(BJ)": {"bonds_to_the_centre": [{"ligand": "Cp", "count": 2, "binds": "by 5 of its 5 possible donor atoms", "distances_Å": {"Hf–C": [2.448, 2.466, 2.49, 2.493, 2.501]}, "sum_of_those_bonds'_orders": 1.3, "ligand's_intrinsic_charge_e": -0.33}, {"ligand": "F", "count": 1, "distances_Å": {"Hf–F": 1.931}, "bond_order": 0.8, "relaxed_force_constant_N_per_m": 343, "ligand's_intrinsic_charge_e": -0.51}], "angles_degrees": {"Cp–Hf–Cp": [134], "Cp–Hf–F": [113]}, "centre's_charge_e": {"intrinsic": 1.17, "Bader": 1.95}, "centre's_intrinsic_spin_population": 0.92, "dipole_moment_D": 2.24, "highest_filled_level_eV": -4.28, "orbital_gap_eV": 3.07, "zero_point_energy_kJ_per_mol": 446.7, "entropy_at_298_K_J_per_mol_K": 447, "strongest_harmonic_infrared_bands_[cm⁻¹,km/mol]": [[583, 88], [799, 111], [815, 30], [819, 106], [1036, 57]], "atoms_Å": "Hf 0.000 0.000 0.000; C 0.708 2.358 -0.147; C 1.580 1.649 -0.993; C 2.366 0.788 -0.192; C 1.984 0.977 1.150; C 0.934 1.927 1.187; H -0.048 3.058 -0.465; H 1.630 1.732 -2.068; H 3.130 0.115 -0.549; H 2.397 0.462 2.004; H 0.454 2.313 2.072; C -1.032 -2.241 -0.106; C -1.275 -1.774 1.198; C -0.032 -1.662 1.863; C 0.976 -2.074 0.969; C 0.369 -2.405 -0.267; H -1.777 -2.385 -0.873; H -2.239 -1.523 1.614; H 0.113 -1.334 2.881; H 2.034 -2.103 1.179; H 0.870 -2.792 -1.141; F -1.510 0.559 -1.066"}}, {"species": "F", "name": "fluorine atom", "formula": "F", "smiles": "[F]", "spin": "doublet", "⟨S²⟩_in_ωB97M-V": 0.752}], "run_times": ["search over shapes, conformers and spins, with the learned potential OrbMol-v2, 2 runs (22 to 23 atoms): 170 to 191 s each on 4 vCPUs (AMD EPYC).", "PBE0-D3(BJ) relaxations and vibrations, in the DFT code, 2 runs (22 to 23 atoms): 362 to 502 s each on 16 vCPUs (AMD EPYC).", "single points in four functionals, with PBE0's charges and bond orders, in the DFT code, 2 runs (22 to 23 atoms): 169 to 372 s each on 16 vCPUs (AMD EPYC).", "PBE0-D3(BJ) relaxations and vibrations, in the DFT code (1 atoms): 4 s on 4 vCPUs (AMD EPYC).", "single points in four functionals, with PBE0's charges and bond orders, in the DFT code (1 atoms): 3 s on 4 vCPUs (AMD EPYC).", "PBE0 single points without and with spin–orbit coupling, in the DFT code, 2 runs (22 to 23 atoms): 35 to 195 s each on 8 vCPUs (AMD EPYC).", "CCSD(T) in a triple-zeta basis, and MP2 in a quadruple-zeta one, in the DFT code (23 atoms): 50 s on one H200.", "CCSD(T) in a triple-zeta basis, and MP2 in a quadruple-zeta one, in the DFT code (22 atoms): 139 s on one H100.", "PBE0 single points without and with spin–orbit coupling, in the DFT code (2 atoms): 3 s on 4 vCPUs (AMD EPYC).", "CCSD(T) in a triple-zeta basis, and MP2 in a quadruple-zeta one, in the DFT code (1 atoms): 4 s on 4 vCPUs (AMD EPYC).", "PBE0-D3(BJ) single points of the two unrelaxed fragments, in the DFT code (22 atoms): 42 s on 8 vCPUs (AMD EPYC)."]}